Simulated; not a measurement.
{"formula": "PuOsB4", "space_group": "Cmmm", "property": "surface energy and work function", "of": {"face": "(0 1 0)", "termination": "Pu, with 2 B at 0.39 Å beneath it as cut"}, "method": {"name": "r²SCAN on a slab", "program": "dft", "known_error": "In our r²SCAN tests on four faces of Fe and Ni, work functions were 0.25 to 1.0 eV too low, and Fe's mean surface energy matched measurement; other magnets' are untested."}, "notes": ["The slab was started in the crystal's magnetic order, and no other was tried at the face.", "Its f electrons can settle in other orbitals than the crystal's, which isn't checked directly. In our tests that moved a metal's surface energy by about 0.1 J/m², and made an oxide's far too high.", "The surface stress is rough: in our test on one face of a metal, it went from 0.8 to 1.9 N/m with the mesh and the thickness.", "The moments are sizes, for each element's outermost atoms, however deep those lie. Each is within a sphere whose radius is about 0.4 of its atom's shortest bond, so a change in that bond at the face changes the value by that alone.", "The cut breaks 45.8 Pu–B (2.65 to 2.76 Å), 15.3 Pu–Os (3.15 Å) and 7.6 B–B (1.79 Å) bonds per nm², for the two new faces together.", "The slab is bare and stoichiometric. A learned potential (PET-OMat) chose its cut and starting positions, from which r²SCAN relaxed it. A reconstruction may have been missed, and no other thickness was tried.", "The values leave out spin–orbit coupling.", "The remaining notes are on the crystal's structure and ground state.", "A partly filled 5f shell has several states in r²SCAN, and a calculation can end in one that is up to 0.1 eV per atom above the lowest, with another gap and another ranking of the magnetic orders. In our tests, r²SCAN's volumes for metals with moments on plutonium ran from 6% too small to 10% too large.", "The ground state's moments on plutonium are the spins alone, without the orbital moments that spin–orbit coupling brings. The real moments on plutonium, and their order, may be quite different, and in many such metals they vanish.", "DFT can miss strong correlation in the 5f bands of plutonium, so the real states at the Fermi level may be quite different.", "r²SCAN can give a metal moments that are too large, or that the real one lacks, and can choose the wrong order."], "structure": {"cell": {"a": 7.391, "b": 9.452, "c": 3.545}, "sites": [["Pu", "4i", 0, 0.1993, 0], ["Os", "4g", 0.3148, 0, 0], ["B", "4h", 0.124, 0, 0.5], ["B", "4j", 0, 0.4081, 0.5], ["B", "8q", 0.2207, 0.3421, 0.5]], "relaxed_in": "r²SCAN", "starting_structure": "a calculated one from the Materials Project", "slab": {"atoms": 72, "thickness_A": 14.2, "surface_cell": {"a": 7.09, "b": 7.39, "gamma": 90.0}}}, "values": {"surface_energy_J_per_m2": 2.6, "work_function_eV": 2.83, "tensile_surface_stress_averaged_over_directions_N_per_m": 4.3, "outer_atoms_move_out_from_slab_middle_A": {"Pu": 0.04}, "moment_within_spheres_of_topmost_atoms_μB": {"Pu": 4.59}, "their_moment_within_spheres_in_the_crystal_μB": {"Pu": 4.29}}, "ground_state": {"method": "r²SCAN", "program": "dft", "energy_above_hull_meV_per_atom": 0, "magnetic_order": "antiferromagnetic"}, "run_times": {"this_property": ["The learned potential PET-OMat, first guess at the structure, which DFT may not use (24 atoms): 8 s on 4 vCPUs (Intel Xeon).", "The learned potential PET-OMat, screening and relaxations of candidate slabs, 4 runs: from 52 s (at most 96 atoms, 1 face) to 3.0 min (at most 96 atoms, 9 faces) on 16 vCPUs (AMD EPYC), summing to 7.7 min.", "r²SCAN relaxation in a fixed cell, 3 runs (spin-polarised, cell with vacuum): from 8.2 min (48 atoms, 42 k-points, 7 steps) to 2.8 h (72 atoms, 28 k-points, 7 steps) on 16 vCPUs (Intel Xeon), summing to 3.2 h.", "r²SCAN single point, 6 runs (spin-polarised): from 2.4 min (24 atoms, 960 k-points) to 2.8 h (72 atoms, 60 k-points, cell with vacuum) on 16 vCPUs (Intel Xeon), summing to 3.5 h.", "Together these used 109 vCPU-hours.", "These runs were for 3 cuts of its faces together."]}}